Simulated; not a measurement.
{"formula": "Ba2CoPtN", "space_group": "P4/mmm", "property": "plasma frequency and Fermi velocity", "method": {"name": "r²SCAN", "program": "The DFT code and BoltzTraP2 26.3.1", "known_error": "In our tests on 28 metals, its plasma frequencies missed the measured ones by 13% in the median and were mostly too high, most of all in the magnets Fe and FeSn, at 1.7 and 2.6 times the measured."}, "notes": ["BoltzTraP2 interpolated the bands from 1060 irreducible k-points. The sums over the Fermi surface are at 300 K, without spin–orbit coupling. The plasma frequency is Drude's, unscreened. All electrons are taken to have one mean free path λ, which isn't calculated. Correlations that make electrons heavier are left out.", "These are the figures of the magnetic order that is given, and can change much with that order.", "The remaining notes are on the crystal's structure and ground state.", "r²SCAN can give a metal moments that are too large, or that the real one lacks, and can choose the wrong order."], "caution": "The crystal's structure or ground state is in some doubt; see the notes after the results.", "values": {"plasma_frequency_eV": 1.52, "rms_fermi_velocity_1e5_m_per_s": 3.07, "resistivity_times_mean_free_path_1e-16_ohm_m2": 80.1, "lowest_plasma_frequency_eV": 1.24, "highest_plasma_frequency_eV": 1.95, "resistivity_times_mean_free_path_along_best_axis_1e-16_ohm_m2": 39.7, "resistivity_times_mean_free_path_along_worst_axis_1e-16_ohm_m2": 163}, "structure": {"cell": {"a": 5.684, "c": 3.559}, "sites": [["Ba", "2e", 0, 0.5, 0.5], ["Co", "1a", 0, 0, 0], ["Pt", "1c", 0.5, 0.5, 0], ["N", "1b", 0, 0, 0.5]], "relaxed_in": "r²SCAN", "starting_structure": "a calculated one from the Alexandria database"}, "ground_state": {"method": "r²SCAN", "program": "dft", "energy_above_hull_meV_per_atom": 81, "magnetic_order": "antiferromagnetic"}, "notes_on_the_results": {"notes": ["The plasma frequency is 1.24 eV in the ab plane and 1.95 along c, with a root mean square of 1.52. On their own k-mesh, these sums have 0.21 states per eV and atom at the Fermi level.", "The resistivity times λ is 163 × 10⁻¹⁶ Ω m² in the ab plane and 39.7 along c, with a harmonic mean of 80.1.", "The remaining notes are on the crystal's structure and ground state.", "The ground state's bands, in r²SCAN, touch or overlap only slightly, and that functional can close a real gap."]}, "run_times": {"this_property": ["r²SCAN single point with band energies, 8 runs (10 atoms, 360 k-points, spin-polarised): from 37 s (bands at 530 k-points) to 67 s (bands at 320 k-points) on 16 vCPUs, summing to 6.5 min.", "BoltzTraP2, band interpolation and Boltzmann transport, 4 runs (10 atoms, 12 bands): from 4 s (68 irreducible k-points) to 10 s (1,060 irreducible k-points) on 4 vCPUs (AMD EPYC), summing to 24 s.", "Together these used 1.8 vCPU-hours."]}}